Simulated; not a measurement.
{"formula": "LaFeTeO6", "space_group": "P-31c", "property": "magnetic ground state among collinear orders", "method": {"name": "r²SCAN+U (U = 2.5 eV on Fe)", "program": "dft", "known_error": "On oxides and halides with a U in our tests, it told rightly whether a magnet has a net moment or is an antiferromagnet in 158 of 184, missed measured ordered moments by 0.3 μB on average, and gave an order to 10 of 11 that really have none."}, "notes": ["The moments are spins alone, and a site's is that within a sphere whose radius is about 0.4 of its atom's shortest bond.", "The values with spin–orbit coupling rest on a further run, with no atom moved and the spins started along c. All the others leave it out.", "In our tests on oxides, the gap in r²SCAN with a U missed measured ones by 0.5 eV on average, and was about as often too wide as too narrow.", "The nearest spins form triangles, whose three spins can't all be opposed. So a non-collinear order, which this search leaves out, may be lower."], "caution": "Some of these results are doubtful; see the notes after them.", "values": {"magnetic_order": "antiferromagnetic", "kind_of_order_is_decided_in_this_method": true, "net_moment_μB_per_formula_unit": 0.0, "site_moments_μB": {"Fe": [4.02, -4.02], "O": [0.09, -0.09]}, "with_spin_orbit": {"sizes_of_spin_moments_μB": {"Fe": 4.02}}, "without_it_on_the_same_k_points": {"sizes_of_spin_moments_μB": {"Fe": 4.02}}, "list_of_orders": [{"order": "the ground state's order (spins opposed in 2/3 of the Fe–Fe pairs at 5.22 Å and 1/3 at 6.00 Å)", "energy_meV_per_magnetic_atom": -2.5}, {"order": "spins opposed in 2/3 of the Fe–Fe pairs at 5.22 Å and half at 6.00 Å", "energy_meV_per_magnetic_atom": -2.2}, {"order": "spins opposed in 2/3 of the Fe–Fe pairs at 5.22 Å and 2/3 at 6.00 Å", "energy_meV_per_magnetic_atom": -1.9}, {"order": "spins opposed in none of the Fe–Fe pairs at 5.22 Å and all at 6.00 Å", "energy_meV_per_magnetic_atom": -0.7}, {"order": "parallel spins", "energy_meV_per_magnetic_atom": 0}]}, "structure": {"cell": {"a": 5.22, "c": 10.386}, "sites": [["La", "2b", 0, 0, 0], ["Fe", "2c", "1/3", "2/3", 0.25], ["Te", "2d", "2/3", "1/3", 0.25], ["O", "12i", 0.0143, 0.379, 0.6451]], "relaxed_in": "r²SCAN+U (U = 2.5 eV on Fe)", "starting_structure": "a calculated one from the Materials Project"}, "ground_state": {"method": "r²SCAN+U", "program": "dft", "energy_above_hull_meV_per_atom": 0}, "notes_on_the_results": {"notes": ["By their coarse meshes of k-points, the list's energies can be several meV off.", "Spins are opposed in 2/3 of the Fe–Fe pairs at 5.22 Å and in 1/3 at 6.00 Å. The spins form (100) layers 1.5 to 3.0 Å apart, two up and two down.", "This is the lowest state found from seven collinear starts. The list's distances and energies, per Fe, are from rougher runs with fewer k-points, on the structure relaxed from parallel spins. With the full k-points, and relaxed only where that promised a gain, this state lies 2.5 meV per Fe below parallel spins. The list leaves out further states, from −0.4 up."]}}